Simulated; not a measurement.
{"formula": "Cu2MgSnS4", "space_group": "I-42m", "property": "refractive index and optical absorption", "method": {"name": "r²SCAN by independent particles, moved to HSE06's gap, without excitons, local fields, phonons or spin–orbit coupling", "program": "dft", "known_error": "In our tests on 54 crystals with direct gaps over 1.2 eV, it missed the refractive index measured below the gap by 3% on average, while Abbe numbers were about a quarter too high, and absorption near the edge was often only half the measured."}, "notes": ["The onsets share the error of HSE06's gap. In our tests on 80 compounds of Cu or Ag, HSE06 missed the measured gap by 0.35 eV on average, and was usually too narrow.", "The remaining notes are on the crystal's structure and ground state.", "r²SCAN puts Cu's and Ag's filled d levels too high, so such a compound's gap is typically 0.6 to 1.1 eV too narrow, and can close."], "caution": "Some of these results are doubtful; see the notes after them.", "values": {"refractive_index_at_long_wavelengths": 2.6, "electronic_permittivity": 6.76, "refractive_index_at_589_nm": 2.85, "refractive_index_at_589_nm_by_polarisation": {"across c": 2.78, "along c": 3.0}, "birefringence_at_long_wavelengths": 0.124, "birefringence_at_589_nm": 0.226, "abbe_number": null, "onset_of_direct_absorption_at_1_per_μm_eV": 1.51, "onset_above_band_gap_eV": 0.03, "onset_of_direct_absorption_at_10_per_μm_eV": 2.41, "direct_absorption_at_589_nm_per_μm": 6.4, "efficiency_of_an_ideal_solar_cell_0.5_μm_thick_by_direct_absorption_percent": 30.8}, "structure": {"cell": {"a": 5.523, "c": 10.811}, "sites": [["Cu", "4d", 0, 0.5, 0.25], ["Mg", "2a", 0, 0, 0], ["Sn", "2b", 0, 0, 0.5], ["S", "8i", 0.2484, 0.2484, 0.3641]], "relaxed_in": "r²SCAN", "starting_structure": "a calculated one, made by putting other elements into a structure from the Materials Project or the Crystallography Open Database and relaxing it with the learned potential PET-OMat"}, "ground_state": {"method": "r²SCAN", "program": "dft", "energy_above_hull_meV_per_atom": 19, "magnetic_order": "none"}, "notes_on_the_results": {"notes": ["Every transition is moved up by 0.86 eV, which makes the least direct gap 1.48 eV, as in HSE06. That is also its band gap.", "The transition across r²SCAN's least direct gap, at Γ, is allowed: its Kane energy 2|p|²/m is 1.6 eV, as a mean over polarisations (2.4 across c and 0.00 along c). That is summed over the 2 transitions within about 0.03 eV of the lowest. Another strong transition lies only 0.12 eV higher, and isn't counted.", "Some polarisation reaches 1 per μm at 1.50 eV, and at 1.61 eV all of them do, a spread of 0.11 eV. By axis, it is first reached at 1.50 eV across c and 1.61 eV along c.", "Up to 8 eV, the mean ε₂, smoothed, has peaks of 4.0 at 2.8 eV, 3.9 at 3.5 eV and 7.5 at 5.5 eV.", "Light of 589 nm lies above the direct gap, so the index there is the real part of a complex one, which we haven't tested and which can change fast with the wavelength. The mean index rises by 0.1526 from 656 to 486 nm, for an Abbe number of 12.2, which doesn't count, since the crystal absorbs at or near those wavelengths.", "Sunlight (AM1.5G) offers 29.6 mA/cm² above the band gap of 1.48 eV, of which a film 500 nm thick on a mirror, with no reflection at its front, absorbs 28.2. With only the radiative loss of a perfect absorber with that gap, a film's efficiency would be 30.8%. That is as uncertain as the absorption near the edge.", "The shift exceeds the gap that it corrects, so the strength of the absorption near the edge is uncertain."]}, "run_times": {"this_property": ["HSE06 single point with band energies (8 atoms, 5×5×5 k-mesh, bands at 1 k-point): 85 s on 16 vCPUs (Intel Xeon).", "r²SCAN single point with independent-particle optics, 2 runs (8 atoms, 200 k-points): 15 s (1 k-point for the optics, 12 empty bands) and 2.2 min (33 empty bands) on 4 vCPUs (AMD EPYC).", "Together these used 32 vCPU-minutes."]}}